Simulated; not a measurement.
{"formula": "Zn3GaAl12", "space_group": "P4/mmm", "property": "plasma frequency and Fermi velocity", "method": {"name": "r²SCAN", "program": "The DFT code and BoltzTraP2 26.3.1", "known_error": "In our tests on 28 metals, its plasma frequencies missed the measured ones by 13% in the median and were mostly too high, most of all in the magnets Fe and FeSn, at 1.7 and 2.6 times the measured."}, "notes": ["BoltzTraP2 interpolated the bands from 9537 irreducible k-points. The sums over the Fermi surface are at 300 K, without spin–orbit coupling. The plasma frequency is Drude's, unscreened. All electrons are taken to have one mean free path λ, which isn't calculated. Correlations that make electrons heavier are left out."], "values": {"plasma_frequency_eV": 10.78, "rms_fermi_velocity_1e5_m_per_s": 14.6, "resistivity_times_mean_free_path_1e-16_ohm_m2": 6.42, "lowest_plasma_frequency_eV": 10.53, "highest_plasma_frequency_eV": 10.91, "resistivity_times_mean_free_path_along_best_axis_1e-16_ohm_m2": 6.24, "resistivity_times_mean_free_path_along_worst_axis_1e-16_ohm_m2": 6.8}, "structure": {"cell": {"a": 3.981, "c": 15.924}, "sites": [["Zn", "1a", 0, 0, 0], ["Zn", "2g", 0, 0, 0.2493], ["Ga", "1b", 0, 0, 0.5], ["Al", "1c", 0.5, 0.5, 0], ["Al", "1d", 0.5, 0.5, 0.5], ["Al", "2h", 0.5, 0.5, 0.2485], ["Al", "4i", 0, 0.5, 0.1243], ["Al", "4i", 0, 0.5, 0.3725]], "relaxed_in": "r²SCAN", "starting_structure": "a calculated one from the Alexandria database"}, "ground_state": {"method": "r²SCAN", "program": "dft", "energy_above_hull_meV_per_atom": 41, "magnetic_order": "none"}, "notes_on_the_results": {"notes": ["The plasma frequency is 10.91 eV in the ab plane and 10.53 along c, with a root mean square of 10.78. On their own k-mesh, these sums have 0.33 states per eV and atom at the Fermi level.", "The resistivity times λ is 6.24 × 10⁻¹⁶ Ω m² in the ab plane and 6.80 along c, with a harmonic mean of 6.42."]}, "run_times": {"this_property": ["r²SCAN single point with band energies, 26 runs (16 atoms, 196 k-points): from 8 s (bands at 98 k-points) to 30 s (bands at 954 k-points) on 16 vCPUs, summing to 8.3 min.", "BoltzTraP2, band interpolation and Boltzmann transport, 5 runs (16 atoms): from 25 s (13 bands, 98 irreducible k-points) to 50 s (13 bands, 1,309 irreducible k-points) on 4 vCPUs (AMD EPYC), summing to 2.9 min.", "BoltzTraP2, band interpolation and Boltzmann transport, 2 runs (16 atoms, 13 bands): 97 s (3,570 irreducible k-points) and 8.9 min (9,537 irreducible k-points) on 32 vCPUs (AMD EPYC).", "Together these used 8.0 vCPU-hours."]}}